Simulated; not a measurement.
{"formula": "NaBH4", "space_group": "P4_2/nmc", "property": "second-order optical susceptibility", "method": {"name": "the symmetry of the structure as r²SCAN relaxed it, within 0.03 Å", "program": "dft", "known_error": "It is exact for that structure, but the relaxation can lose a weak distortion, and can't find one that the starting structure's symmetry forbids."}, "notes": ["The remaining notes are on the crystal's structure and ground state.", "The gap in r²SCAN is typically 20 to 30% too narrow, by our tests."], "caution": "The crystal's structure or ground state is in some doubt; see the notes after the results.", "structure": {"origin_choice": 2, "cell": {"a": 4.294, "c": 5.803}, "sites": [["Na", "2a", 0.75, 0.25, 0.75], ["B", "2b", 0.75, 0.25, 0.25], ["H", "8g", 0.25, 0.5175, 0.6295]], "relaxed_in": "r²SCAN", "starting_structure": "a calculated one from the Materials Project"}, "values": {"powder_d_pm_per_V": 0.0, "largest_d_with_pump_and_harmonic_polarised_alike_pm_per_V": 0.0}, "ground_state": {"method": "r²SCAN", "program": "dft", "energy_above_hull_meV_per_atom": 0, "magnetic_order": "none"}, "notes_on_the_results": {"notes": ["It is zero, since the crystal has an inversion centre.", "The remaining notes are on the crystal's structure and ground state.", "The crystal's relaxation began in space group P-42_1c with 12 atoms in the primitive cell, and ended within 0.03 Å of the higher symmetry of space group P4_2/nmc."]}}